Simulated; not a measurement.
{"series": "CH2CHCHCH2O* → CH2CHCHCHO* + H*, on the clean faces of conductors", "what_changes": "the face", "about": "These values are gathered from the members' own records, and the series may have further members that aren't given here. A pair of members is compared in the methods that have both. The methods disagree on it if two put it in opposite orders, each by more than any stated margin, and it's otherwise too close to tell if one is within that margin. Signs are counted likewise. A percentage is null where the mean size is within the margin. Agreement between methods doesn't show that they're right.", "quantities": [{"quantity": "the reaction's energy, in eV", "methods_and_checks": ["Plane-wave PAW DFT. rev-vdW-DF2 made the structures and vibrations, from starts that learned potentials proposed, and r²SCAN+rVV10, optB88-vdW and RPBE are single points on those structures. optB88-vdW is close kin to rev-vdW-DF2, so their agreement shows little, and RPBE has no dispersion, so it binds large fragments too weakly. A star marks what is adsorbed. Each fragment is alone in its cell on a clean face, where a film that grows is crowded and rough. Energies are electronic, with no zero-point energy unless they say so. Against 9 binding energies of H, O and small molecules on Ru, Rh and Ir, derived from measurements, the mean absolute error was 0.33 eV (29% of the mean size) in rev-vdW-DF2, 0.49 (43%) in r²SCAN+rVV10, 0.33 (29%) in optB88-vdW and 0.29 (25%) in RPBE. In rev-vdW-DF2, all of them were too strong. RPBE's error is mostly that of NH₃ and two alkanes, which it binds too weakly or not at all. In rev-vdW-DF2, 7 differences between them of over 0.2 eV (0.61 on average) were 25% off, and 100% had the right sign. So rev-vdW-DF2 missed our pass mark (0.2 eV and 25%, with differences under 50% off and 85% right in sign). Trends between faces are barely tested. No measured case had a halogen, a precursor or a large ligand, or was on Mo or a compound."], "members": [{"member": "Ir(211)", "rev-vdW-DF2": -0.67, "r²SCAN+rVV10": -0.84, "optB88-vdW": -0.58, "RPBE": -0.59}, {"member": "Rh(111)", "rev-vdW-DF2": -0.56, "r²SCAN+rVV10": -0.65, "optB88-vdW": -0.49, "RPBE": -0.54}, {"member": "Rh(211)", "rev-vdW-DF2": -0.78, "r²SCAN+rVV10": -0.85, "optB88-vdW": -0.73, "RPBE": -0.82}, {"member": "Ru(0001)", "rev-vdW-DF2": -0.45, "r²SCAN+rVV10": -0.54, "optB88-vdW": -0.34, "RPBE": -0.4}], "agreement": {"margin": 0.05, "all methods but RPBE": {"on_each_member's_sign": {"agree": 4, "disagree": 0}, "on_each_pair's_order": {"agree": 5, "disagree": 0, "too_close_to_tell": 1}}, "all methods": {"on_each_member's_sign": {"agree": 4, "disagree": 0}, "on_each_pair's_order": {"agree": 4, "disagree": 0, "too_close_to_tell": 2}}, "r²SCAN+rVV10 against rev-vdW-DF2": {"on_each_member's_sign": {"agree": 4, "disagree": 0}, "on_each_pair's_order": {"agree": 5, "disagree": 0, "too_close_to_tell": 1}, "mean_difference": -0.105, "mean_absolute_difference_as_percent_of_the_mean_size": 17.1, "mean_absolute_difference_in_changes_between_members_as_percent_of_their_mean_size": 27.3}, "optB88-vdW against rev-vdW-DF2": {"on_each_member's_sign": {"agree": 4, "disagree": 0}, "on_each_pair's_order": {"agree": 6, "disagree": 0}, "mean_difference": 0.08, "mean_absolute_difference_as_percent_of_the_mean_size": 13.0, "mean_absolute_difference_in_changes_between_members_as_percent_of_their_mean_size": 18.2}, "RPBE against rev-vdW-DF2": {"on_each_member's_sign": {"agree": 4, "disagree": 0}, "on_each_pair's_order": {"agree": 5, "disagree": 0, "too_close_to_tell": 1}, "mean_difference": 0.0275, "mean_absolute_difference_as_percent_of_the_mean_size": 7.7, "mean_absolute_difference_in_changes_between_members_as_percent_of_their_mean_size": 35.5}}}, {"quantity": "the barrier, as the rise from the reactants to the highest of them, the top and the products, in eV", "methods_and_checks": ["Plane-wave PAW DFT. rev-vdW-DF2 made the structures and vibrations, from starts that learned potentials proposed, and r²SCAN+rVV10, optB88-vdW and RPBE are single points on those structures. optB88-vdW is close kin to rev-vdW-DF2, so their agreement shows little, and RPBE has no dispersion, so it binds large fragments too weakly. A star marks what is adsorbed. Each fragment is alone in its cell on a clean face, where a film that grows is crowded and rough. Energies are electronic, with no zero-point energy unless they say so. Against 15 barriers of small molecules on Ru, Rh, Ir and NiAl, derived from measurements (three are those of functionals that match molecular beams, one of them RPBE), the mean absolute error was 0.41 eV (46% of the mean size) in rev-vdW-DF2, 0.50 (55%) in r²SCAN+rVV10, 0.35 (39%) in optB88-vdW and 0.16 (18%) in RPBE. On average rev-vdW-DF2 put the 7 from the gas 0.56 eV (77%) too low, the 5 splittings on the surface 0.29 eV (31%) too low and the 3 recombinations 0.28 eV (22%) too high. In rev-vdW-DF2, 29 differences between them of over 0.2 eV (0.87 on average) were 58% off, and 86% had the right sign. So rev-vdW-DF2 missed our pass mark (0.2 eV and 25%, with differences under 50% off and 85% right in sign). RPBE met it. Trends between faces are barely tested. No measured case had a halogen, a precursor or a large ligand, or was on Mo or a silicide."], "members": [{"member": "Ir(211)", "rev-vdW-DF2": 0.69, "r²SCAN+rVV10": 0.69, "optB88-vdW": 0.76, "RPBE": 0.85}, {"member": "Rh(111)", "rev-vdW-DF2": 0.24, "r²SCAN+rVV10": 0.23, "optB88-vdW": 0.28, "RPBE": 0.27}, {"member": "Rh(211)", "rev-vdW-DF2": 0.4, "r²SCAN+rVV10": 0.41, "optB88-vdW": 0.45, "RPBE": 0.37}, {"member": "Ru(0001)", "rev-vdW-DF2": 0.48, "r²SCAN+rVV10": 0.48, "optB88-vdW": 0.54, "RPBE": 0.51}], "agreement": {"margin": 0.05, "all methods but RPBE": {"on_each_member's_sign": {"agree": 4, "disagree": 0}, "on_each_pair's_order": {"agree": 6, "disagree": 0}}, "all methods": {"on_each_member's_sign": {"agree": 4, "disagree": 0}, "on_each_pair's_order": {"agree": 6, "disagree": 0}}, "r²SCAN+rVV10 against rev-vdW-DF2": {"on_each_member's_sign": {"agree": 4, "disagree": 0}, "on_each_pair's_order": {"agree": 6, "disagree": 0}, "mean_difference": 0.0, "mean_absolute_difference_as_percent_of_the_mean_size": 1.1, "mean_absolute_difference_in_changes_between_members_as_percent_of_their_mean_size": 4.2}, "optB88-vdW against rev-vdW-DF2": {"on_each_member's_sign": {"agree": 4, "disagree": 0}, "on_each_pair's_order": {"agree": 6, "disagree": 0}, "mean_difference": 0.055, "mean_absolute_difference_as_percent_of_the_mean_size": 12.2, "mean_absolute_difference_in_changes_between_members_as_percent_of_their_mean_size": 7.0}, "RPBE against rev-vdW-DF2": {"on_each_member's_sign": {"agree": 4, "disagree": 0}, "on_each_pair's_order": {"agree": 6, "disagree": 0}, "mean_difference": 0.0475, "mean_absolute_difference_as_percent_of_the_mean_size": 13.8, "mean_absolute_difference_in_changes_between_members_as_percent_of_their_mean_size": 39.9}}}]}